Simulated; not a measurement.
{"formula": "Y2ZnGe2", "space_group": "P4/mbm", "property": "relaxed structure and formation energy", "method": {"name": "r²SCAN", "program": "dft", "known_error": "On alloys and other crystals with few anions or none in our tests, it missed measured formation enthalpies by 0.05 eV per atom and volumes by 1.5% on average. Its competing phases and elements may have used any of our builds. Put on one zero, their energies agreed within 0.13 meV per atom in nine of ten, but about one magnetic run in fifty ended in another state."}, "notes": ["A learned potential took the relaxation's first steps, and DFT finished it. No distortion of lower symmetry was looked for, except any that an order of spins or orbitals brings, so the crystal may be unstable against one.", "The hull is built from a list of measured and predicted phases of these elements, in the same method. Most of those were relaxed by a learned potential and then loosely by DFT, which in a few left the potential's cell as it was.", "In our tests the cohesive energies of 22 transition metals missed by 0.4 eV per atom on average, and a compound carries its elements' errors in proportion.", "The states at the Fermi level are averaged over about 0.1 eV.", "The formation energy is relative to hcp Y (ferromagnetic in r²SCAN, unlike the real metal; the moments lower that metal by about 40 meV per Y atom), hcp Zn and diamond Ge.", "Our list of phases has no other structure of this formula, so none was compared."], "values": {"formation_energy_eV_per_atom": -0.79, "energy_above_hull_meV_per_atom": 66, "cohesive_energy_eV_per_atom": 4.28, "band_gap_eV": 0.0, "states_at_fermi_level_per_eV_per_atom": 0.31, "unenhanced_sommerfeld_coefficient_mJ_per_K2_per_mol_of_atoms": 0.73, "density_g_per_cm3": 6.09, "volume_Å3_per_atom": 21.17, "magnetic_order": "none", "dimensions_of_bonding": 3, "is_polar": false, "nearest_neighbours_Å": {"Ge–Ge": 2.5, "Zn–Ge": 2.79, "Y–Ge": 2.89}, "neighbours": {"Y": "6 Ge (2 at 2.89 and 4 at 3.04 Å), 4 Zn at 3.36 Å and 5 Y (1 at 3.55 and 4 at 3.67 Å)", "Zn": "4 Ge at 2.79 Å and 8 Y at 3.36 Å", "Ge": "1 Ge at 2.50 Å, 2 Zn at 2.79 Å and 6 Y (2 at 2.89 and 4 at 3.04 Å)"}, "lowest_mixture_of_other_formulas": [{"formula": "YZnGe", "space_group": "P6_3/mmc", "share_of_atoms": 0.6, "formation_energy_eV_per_atom": -0.776, "structure_is_from": "the Materials Project"}, {"formula": "YGe", "space_group": "Cmcm", "share_of_atoms": 0.4, "formation_energy_eV_per_atom": -0.977, "structure_is_from": "the Materials Project"}], "energy_above_that_mixture_meV_per_atom": 66}, "structure": {"cell": {"a": 7.053, "c": 4.256}, "sites": [["Y", "4g", 0.1782, 0.6782, 0], ["Zn", "2b", 0, 0, 0.5], ["Ge", "4h", 0.3747, 0.8747, 0.5]], "relaxed_in": "r²SCAN", "before_relaxation": {"source": "a calculated one from the Alexandria database", "space_group": "P4/mbm", "cell": {"a": 7.107, "c": 4.254}, "sites": [["Y", "4g", 0.1779, 0.6779, 0], ["Zn", "2b", 0, 0, 0.5], ["Ge", "4h", 0.3743, 0.8743, 0.5]]}}, "notes_on_the_results": {"notes": ["The relaxed crystal is itself among the listed phases, one built by analogy with a form of Y₂MgGe₂.", "No lower state came from starting with parallel spins."]}, "run_times": {"relaxation_and_ground_state": ["The learned potential PET-MAD, first guess at the structure, which DFT may not use (10 atoms): 14 s on 4 vCPUs (AMD EPYC).", "r²SCAN single point, 5 runs (10 atoms): from 6 s (144 k-points, light settings) to 16 s (400 k-points) on 4 vCPUs (Intel Xeon), summing to 57 s.", "r²SCAN relaxation (10 atoms, 180 k-points, 5 steps): 6 s on 16 vCPUs (Intel Xeon).", "r²SCAN single point with band energies (10 atoms, 192 k-points, bands at 128 k-points): 9 s on 16 vCPUs (Intel Xeon).", "Together these used 8.7 vCPU-minutes."]}}